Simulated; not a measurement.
{"material": "amorphous SiO₂/largely crystalline HfO₂ with an oxide layer of 75% Al and 25% W", "family": "dipole layers between amorphous silica and largely crystalline hafnia", "design": {"dopant": "W", "codopant": "Al", "share": 75}, "added_cations_1e14_per_cm2": {"Al": 5.44, "W": 1.81}, "method": "Learned potentials made this structure. NEP89 quenched the two films, and PET-MAD relaxed them, and then, with every mass set to 25 u, melted the middle of the stack at 5000 K, held it at 3200 K for 4.5 ps, cooled it to 1400 K in 9 ps and then to 100 K, and relaxed it. r²SCAN at 500 eV (PAW, Γ point, dipole correction) then relaxed it for up to 12 steps, towards 0.12 eV/Å. Atoms tagged 0 stayed where the potentials put them, and those tagged 2 moved as one body. The undoped stacks' and crystalline oxides' values were calculated beforehand in the DFT code, with the same PAW files. A threshold shift is the vacuum step of a blank, which is the same stack with a layer of HfO₂, less this stack's.", "check_against_measurements": "This method missed its check: for six elements, differences between mean shifts were 0.32 V off, where 0.25 was allowed and predicting no change gives 0.44. That supports a large change's direction, and not its size. The other quantities are unchecked. Measured with Al alone, in other stacks: +40 mV for each 10¹⁴/cm² (Suarez-Segovia et al., IEEE Electron Device Letters), and +0.12 V for 0.56 nm of its oxide (Zheng et al., IEEE Transactions on Electron Devices, 2022). No measured shift was compared for W.", "limits": "There is no silicon channel, gate metal or fixed charge, and the layer was put at the interface by hand. The potentials have no explicit long-range electrostatics. PET-MAD's energies favour large dipoles more than r²SCAN's do, so it probably exaggerates differences between layers. The slab's free faces can set its gap. The melt's height is fixed by an assumed volume for each oxide, which the added thickness mostly repeats.", "note": "This is one small glass. Its step scatters from glass to glass by 0.6 to 1.2 V, depending on the layer, so only the mean of many is a prediction. A state's shares are as the DFT code divides it among the atoms, and another division would give other shares.", "zero_of_the_shifts": "The blank only adds HfO₂ to HfO₂, which should shift nothing, yet its vacuum step lies 0.26 ± 0.05 V from that of the stack with no layer, for an unknown cause. So the zero of these shifts is unsure by about that much, and those from the blank were mostly more negative than the measured ones.", "threshold_shift_of_all_cells_V": {"mean": 0.065, "standard_error": 0.077, "cells": 125, "mean_from_the_stack_with_no_layer": 0.329}, "r2SCAN": {"vacuum_step_hafnia_less_silica_eV": -1.476, "slab_gap_eV": 2.76, "highest_filled_state_shares": {"O": 0.95, "Si": 0.0, "Hf": 0.05, "Al": 0.0, "W": 0.0}, "lowest_empty_state_shares": {"O": 0.4, "Si": 0.01, "Hf": 0.02, "Al": 0.01, "W": 0.56}, "threshold_shift_V": 0.053, "largest_force_left_eV_per_angstrom": 0.109, "dopants": {"Al": {"effective_coordination_number": 3.95, "oxygen_bond_angstrom": 1.776, "share_of_its_oxygens_on_Si": 0.43, "share_of_its_oxygens_on_Hf": 0.52}, "W": {"effective_coordination_number": 4.3, "oxygen_bond_angstrom": 1.82, "share_of_its_oxygens_on_Si": 0.33, "share_of_its_oxygens_on_Hf": 0.44}}, "Si_O_Si_bridges": 42, "oxygens_on_one_Si": 12, "O_O_bonds": 0}, "structure_from_the_learned_potentials": {"cell_angstrom": [10.5, 10.5, 29.0], "elements": "O O Si O O O O O O Si Si O Si Si Si O O O Si O O O Si O O O Si Si O O Si O O O Si O Si O O Si O O O O O Si O Si O Si Si O O Si Si Si O O O O O Si O O O O Si Si O O O O Hf Hf O Hf O O Hf O Hf O O Hf Hf O Hf O Hf O O O O O O Hf O O O O O Hf O Hf O O Hf Hf O O Hf O O O O O O O O O Hf O O O O Hf O O Hf Hf Hf O O Hf O Hf Hf O O O O O Hf O O O O Al O O O O O Al O W O Al O O Al O Al W O Al O", "tags": "10000100011111010100010000011110100100011101110110011100100100010010101011121212111122212122221111112211112121212221212212112212111122222222112211111111111111111111111", "positions_angstrom": [[5.394, 4.488, 10.176], [2.27, 1.735, 8.371], [4.449, 5.534, 6.174], [8.019, 7.15, 5.181], [8.524, 3.012, 6.405], [0.648, 2.87, 10.594], [5.318, 6.712, 5.433], [0.569, 9.319, 8.621], [6.514, 10.289, 7.671], [2.76, 0.77, 9.557], [0.558, 7.249, 12.225], [5.642, 8.597, 9.633], [7.632, 1.708, 11.994], [2.242, 9.908, 11.899], [6.81, 8.898, 8.489], [8.724, 0.748, 12.849], [5.598, 1.404, 5.808], [8.309, 9.053, 9.125], [6.651, 0.181, 6.073], [6.735, 7.722, 7.379], [9.37, 0.597, 7.825], [7.126, 2.721, 13.191], [8.494, 4.187, 7.518], [1.124, 5.967, 8.297], [9.398, 8.479, 6.872], [2.342, 7.92, 7.15], [1.857, 1.486, 6.783], [9.711, 3.4, 10.171], [4.755, 6.83, 11.447], [2.746, 4.63, 9.935], [6.249, 3.845, 13.959], [7.057, 4.287, 8.218], [3.894, 9.333, 11.529], [2.818, 5.676, 6.08], [5.484, 4.293, 8.563], [2.58, 3.178, 12.587], [4.62, 2.615, 6.306], [8.17, 0.663, 5.636], [8.886, 5.684, 7.102], [5.723, 5.53, 11.379], [5.376, 1.106, 18.104], [7.166, 6.189, 11.067], [1.88, 10.378, 6.552], [3.108, 7.342, 9.613], [3.537, 1.806, 10.485], [2.052, 6.039, 9.701], [4.791, 5.529, 7.769], [2.082, 2.042, 13.544], [6.221, 0.303, 15.742], [1.972, 9.331, 7.785], [1.638, 6.504, 6.83], [9.43, 4.918, 10.653], [6.459, 0.683, 11.61], [8.662, 5.933, 11.619], [9.27, 1.555, 6.501], [6.573, 7.714, 5.759], [1.253, 6.395, 11.058], [0.367, 1.914, 6.224], [4.869, 4.063, 5.574], [5.575, 4.768, 12.823], [4.868, 2.918, 7.908], [9.285, 6.987, 6.22], [3.149, 9.836, 8.777], [4.638, 0.682, 13.741], [9.59, 3.572, 8.546], [6.321, 9.27, 5.286], [4.34, 8.002, 10.416], [9.541, 9.507, 8.128], [1.666, 0.11, 10.597], [3.066, 2.214, 5.986], [2.622, 2.195, 15.111], [0.346, 6.641, 5.828], [5.237, 7.342, 18.627], [8.204, 4.622, 19.765], [6.893, 0.589, 20.167], [3.163, 0.746, 22.282], [7.382, 3.114, 16.952], [8.413, 9.838, 21.803], [4.933, 10.3, 19.566], [6.661, 7.433, 23.816], [0.086, 6.657, 18.506], [9.042, 2.162, 15.49], [6.575, 3.303, 19.655], [4.836, 4.457, 19.58], [10.162, 5.994, 22.293], [3.159, 4.62, 23.767], [8.416, 3.329, 23.389], [3.886, 8.829, 18.807], [4.914, 8.581, 23.387], [3.543, 3.525, 18.39], [1.414, 7.11, 22.001], [4.911, 1.865, 21.996], [4.913, 7.112, 21.998], [3.16, 9.87, 23.75], [3.467, 0.347, 16.374], [8.336, 9.574, 19.704], [0.56, 0.028, 15.296], [3.873, 6.149, 19.766], [0.683, 4.772, 17.884], [1.325, 7.849, 19.341], [10.161, 7.432, 23.816], [3.163, 5.993, 22.293], [8.45, 0.128, 17.948], [9.608, 3.555, 17.076], [8.52, 5.233, 13.043], [9.079, 2.939, 18.92], [6.662, 5.996, 22.29], [7.219, 1.777, 18.431], [10.166, 2.18, 23.81], [2.291, 5.421, 15.783], [8.413, 8.584, 23.388], [0.884, 2.397, 16.926], [8.418, 4.588, 21.81], [1.417, 1.864, 21.991], [1.408, 9.836, 21.803], [0.341, 7.503, 16.5], [6.665, 9.876, 23.759], [3.105, 0.505, 20.149], [4.918, 9.837, 21.804], [10.167, 4.622, 23.767], [1.534, 9.766, 19.649], [3.163, 2.176, 23.816], [6.445, 8.689, 19.505], [0.43, 2.01, 13.679], [4.908, 4.586, 21.81], [4.912, 3.329, 23.391], [5.512, 5.36, 17.782], [6.663, 4.623, 23.761], [2.271, 3.914, 16.982], [9.936, 9.309, 16.822], [6.835, 8.726, 15.304], [10.191, 10.47, 20.133], [8.411, 7.113, 21.999], [10.165, 0.745, 22.283], [6.663, 2.182, 23.812], [1.413, 8.58, 23.387], [6.663, 0.747, 22.284], [3.165, 7.43, 23.819], [10.162, 9.874, 23.758], [8.414, 1.864, 21.996], [1.316, 8.69, 12.315], [8.186, 7.328, 15.21], [1.415, 3.328, 23.389], [1.413, 4.584, 21.808], [5.242, 3.01, 15.016], [1.043, 10.257, 17.689], [5.784, 7.956, 16.766], [0.8, 6.182, 15.331], [9.829, 5.852, 20.145], [2.33, 0.473, 13.089], [9.222, 8.22, 18.425], [6.981, 4.86, 15.084], [6.611, 5.876, 20.119], [6.873, 4.793, 16.893], [8.41, 5.301, 17.763], [9.622, 0.933, 14.423], [9.492, 7.335, 11.765], [8.55, 5.75, 14.65], [8.473, 2.446, 10.83], [9.9, 4.997, 15.525], [1.73, 0.881, 16.393], [0.629, 6.654, 13.698], [5.4, 10.109, 12.481], [4.757, 1.208, 15.414], [6.042, 8.911, 13.54], [2.383, 3.182, 10.825], [8.701, 9.928, 15.26]]}, "structure_after_r2SCAN": {"cell_angstrom": [10.5, 10.5, 29.0], "elements": "O O Si O O O O O O Si Si O Si Si Si O O O Si O O O Si O O O Si Si O O Si O O O Si O Si O O Si O O O O O Si O Si O Si Si O O Si Si Si O O O O O Si O O O O Si Si O O O O Hf Hf O Hf O O Hf O Hf O O Hf Hf O Hf O Hf O O O O O O Hf O O O O O Hf O Hf O O Hf Hf O O Hf O O O O O O O O O Hf O O O O Hf O O Hf Hf Hf O O Hf O Hf Hf O O O O O Hf O O O O Al O O O O O Al O W O Al O O Al O Al W O Al O", "tags": "10000100011111010100010000011110100100011101110110011100100100010010101011121212111122212122221111112211112121212221212212112212111122222222112211111111111111111111111", "positions_angstrom": [[5.428, 4.471, 10.18], [2.27, 1.735, 8.371], [4.449, 5.534, 6.174], [8.019, 7.15, 5.181], [8.524, 3.012, 6.405], [0.724, 2.927, 10.59], [5.318, 6.712, 5.433], [0.569, 9.319, 8.621], [6.514, 10.289, 7.671], [2.782, 0.77, 9.55], [0.618, 7.293, 12.182], [5.684, 8.584, 9.649], [7.776, 1.688, 11.956], [2.381, 9.889, 11.907], [6.81, 8.898, 8.489], [8.917, 0.727, 12.734], [5.598, 1.404, 5.808], [8.312, 9.05, 9.119], [6.651, 0.181, 6.073], [6.735, 7.722, 7.379], [9.37, 0.597, 7.825], [7.296, 2.667, 13.182], [8.494, 4.187, 7.518], [1.124, 5.967, 8.297], [9.398, 8.479, 6.872], [2.342, 7.92, 7.15], [1.857, 1.486, 6.783], [9.785, 3.447, 10.153], [4.812, 6.78, 11.462], [2.8, 4.651, 9.894], [6.457, 3.813, 13.944], [7.057, 4.287, 8.218], [3.987, 9.287, 11.529], [2.818, 5.676, 6.08], [5.484, 4.293, 8.563], [2.766, 3.198, 12.534], [4.62, 2.615, 6.306], [8.17, 0.663, 5.636], [8.886, 5.684, 7.102], [5.801, 5.496, 11.383], [5.728, 1.041, 17.829], [7.226, 6.182, 11.041], [1.88, 10.378, 6.552], [3.186, 7.332, 9.591], [3.596, 1.812, 10.433], [2.1, 6.055, 9.67], [4.791, 5.529, 7.769], [2.337, 2.03, 13.487], [6.62, 0.177, 15.621], [1.972, 9.331, 7.785], [1.638, 6.504, 6.83], [9.534, 5.007, 10.518], [6.595, 0.669, 11.57], [8.752, 5.961, 11.525], [9.27, 1.555, 6.501], [6.573, 7.714, 5.759], [1.327, 6.456, 11.023], [0.367, 1.914, 6.224], [4.869, 4.063, 5.574], [5.718, 4.718, 12.824], [4.868, 2.918, 7.908], [9.285, 6.987, 6.22], [3.149, 9.836, 8.777], [4.942, 0.664, 13.803], [9.59, 3.572, 8.546], [6.321, 9.27, 5.286], [4.405, 7.958, 10.435], [9.541, 9.507, 8.128], [1.734, 0.11, 10.64], [3.066, 2.214, 5.986], [2.871, 2.194, 15.043], [0.346, 6.641, 5.828], [5.609, 7.24, 18.522], [8.554, 4.534, 19.596], [7.242, 0.519, 19.959], [3.537, 0.647, 22.091], [7.724, 3.072, 16.811], [8.787, 9.739, 21.612], [5.293, 10.22, 19.367], [7.036, 7.334, 23.625], [0.446, 6.545, 18.342], [9.331, 2.02, 15.394], [6.908, 3.212, 19.48], [5.162, 4.336, 19.37], [10.537, 5.895, 22.102], [3.533, 4.521, 23.576], [8.79, 3.23, 23.198], [4.244, 8.729, 18.676], [5.288, 8.482, 23.196], [3.9, 3.434, 18.11], [1.788, 7.011, 21.81], [5.286, 1.766, 21.805], [5.288, 7.013, 21.807], [3.535, 9.771, 23.559], [3.743, 0.28, 16.277], [8.714, 9.491, 19.515], [0.853, -0.063, 15.154], [4.219, 6.024, 19.635], [1.047, 4.695, 17.625], [1.683, 7.743, 19.168], [10.536, 7.333, 23.625], [3.537, 5.894, 22.102], [8.813, 0.035, 17.766], [9.969, 3.465, 16.919], [8.684, 5.168, 12.902], [9.416, 2.843, 18.762], [7.036, 5.897, 22.099], [7.599, 1.705, 18.254], [10.541, 2.08, 23.619], [2.599, 5.277, 15.488], [8.787, 8.485, 23.197], [1.175, 2.275, 16.832], [8.792, 4.489, 21.619], [1.791, 1.765, 21.8], [1.783, 9.737, 21.612], [0.693, 7.373, 16.353], [7.039, 9.777, 23.568], [3.483, 0.427, 19.95], [5.292, 9.738, 21.613], [10.542, 4.523, 23.576], [1.912, 9.654, 19.471], [3.537, 2.077, 23.625], [6.814, 8.617, 19.348], [0.686, 1.942, 13.574], [5.283, 4.487, 21.62], [5.286, 3.23, 23.2], [5.865, 5.282, 17.65], [7.038, 4.524, 23.57], [2.623, 3.771, 16.688], [10.268, 9.168, 16.637], [7.13, 8.62, 15.156], [10.566, 10.378, 19.948], [8.786, 7.014, 21.808], [10.539, 0.646, 22.092], [7.037, 2.083, 23.621], [1.787, 8.481, 23.196], [7.037, 0.648, 22.093], [3.54, 7.331, 23.628], [10.536, 9.775, 23.567], [8.788, 1.765, 21.805], [1.391, 8.725, 12.365], [8.514, 7.249, 15.106], [1.79, 3.23, 23.198], [1.787, 4.486, 21.617], [5.51, 2.97, 15.062], [1.372, 10.103, 17.523], [6.141, 7.863, 16.658], [1.082, 6.053, 15.184], [10.212, 5.719, 19.971], [2.643, 0.465, 13.064], [9.574, 8.111, 18.275], [7.266, 4.835, 14.981], [6.971, 5.801, 19.937], [7.24, 4.755, 16.766], [8.777, 5.241, 17.628], [9.89, 0.826, 14.28], [9.551, 7.383, 11.717], [8.869, 5.688, 14.492], [8.564, 2.508, 10.815], [10.184, 4.863, 15.347], [2.004, 0.774, 16.276], [0.665, 6.606, 13.617], [5.563, 10.09, 12.472], [5.149, 1.138, 15.497], [6.248, 8.838, 13.436], [2.469, 3.204, 10.791], [9.027, 9.79, 15.083]]}, "run_times": ["melt and quench of 2 cells with the learned potential PET-MAD, 64 runs (167 atoms): 2,477 to 5,431 s each on 4 vCPUs (AMD EPYC, Intel Xeon).", "r²SCAN relaxation, 128 runs (167 atoms): 90 to 1,024 s each on 16 vCPUs (AMD EPYC, Intel Xeon).", "HSE06 single point, 4 runs (167 atoms): 403 to 511 s each on 16 vCPUs (AMD EPYC)."]}